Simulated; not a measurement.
{"case": "H as an interstitial at the interface of SiO₂ on 4H-SiC(0001)", "method": "The results below are calculated by density functional theory, and not measured. Each follows the name of its functional. The learned potential PET-MAD relaxed 243 starting structures. From its lowest, the roomiest holes, forms found in other regions and displacements of the best, r²SCAN in our DFT code (PAW, 500 eV, Gaussian smearing of 0.1 eV) relaxed 36 to 0.02 eV/Å on a shifted 3×3 k-mesh, and gave the listed sites' values on 6×6. The slab has a dipole correction. Its two ends are held, at the distance that PET-MAD's relaxation or else the clean cell gave, unless r²SCAN's stress across it was over 0.3 GPa and so reset that. HSE06, also in our DFT code, ran on the whole cell at r²SCAN's structures. Its value is its difference from r²SCAN on 3×3, added to r²SCAN's. Taking that on 2×2 instead moves the energies and shifts that are given by up to 0.01 eV. A site has spin only where a moment is given, but HSE06 also allows it on the others that have no wide gap. Nothing has spin–orbit coupling.", "check_against_measurements": "This method failed its check against measurements: at Si/SiO₂, r²SCAN missed six segregation energies from silicon's interior by 0.46 eV (root mean square), binding all five donors and acceptors 0.4 to 0.5 eV too weakly, and HSE06 did no better. Four energies that involve the oxide's interior put the dopant 2.5 to 4.6 eV too high there, and five potential steps missed measured changes in the band offset, mostly at unknown densities of dopant, by 1.06 eV, against 0.64 eV for guessing no change. No measurement tested the offsets themselves, which site is lowest, or any interface but SiO₂ on Si and on SiC.", "numerical_checks": "In 13 cases at insulators, r²SCAN single points in VASP came within 0.06 eV of our DFT code's for one segregation energy each and any shift, and a finer k-mesh moved those by up to 0.03 eV. A longer search found one lower site for that energy, of N by 0.18 eV, and a form of Se in Si that only a dense sheet can take.", "limits": "This is one ordered interface at 0 K, with one dopant atom in each cell. It has no steps, dislocations, vacancies, clusters or second phases, which can dominate a real sample, and nothing tests whether so much of the dopant would dissolve.", "interface": "Calculated figures here are r²SCAN's, unless another method is named. The slab has 24 Å of 4H-SiC(0001), at r²SCAN's lattice constant (a = 3.077 Å), under 14 Å of SiO₂. This is its Si face, with no excess carbon. Its top bilayer is turned against the next, so the outer C plane is on a hexagonal site. The oxide strains that face, and stretches some Si–C bonds to 1.95 Å, against 1.89 in the crystal. The crystal is polar, and the clean slab has no carriers to screen that, so an electron's energy in it rises by 0.20 eV/nm towards the oxide. A dopant's carriers can screen this field, which then adds to its shift. The oxide is one small network of SiO₄ tetrahedra, of about 2.3 g/cm³ on average, which stands in for the glass but repeats with the cell. The middle of its widest cage is about 3.1 Å from the nearest atom. No bond dangles, and hydrogen closes both outer faces. The cell has seven Si atoms that bond both to O and to the semiconductor, with which they are counted. They lie in one plane, and each has one O neighbour. It is from 192 networks that were annealed by switching bonds under a model of springs. Of the denser ones, the learned potential PET-MAD picked and annealed four of low energy, and r²SCAN's energies chose among those. A real interface has many local structures, and this is only one. It was relaxed in r²SCAN with its top free, and its outer atoms at both ends are held from then on. Two dozen coolings of 3 ps with PET-MAD, which began at 700 to 1900 K, reached no lower structure (by more than 0.015 eV, once r²SCAN had relaxed the nearest).", "definitions": "The segregation energy is that of the cell with H on the lowest site found at the interface, less that with it on the lowest found in one side's interior, both as an interstitial. It is negative where the dopant prefers the interface, which reaches from about 2.4 Å under the boundary to 3.6 Å over it. The boundary is the height at which 4H-SiC, below, meets SiO₂. The energies in sites count from that lowest site at the interface. Every cell is neutral and has one dopant, so in an interior too the dopants form a sheet. Its carriers can pass to the other side, 1 to 2 nm away, so that reference isn't a bulk crystal's at a set Fermi level. The shift, or potential step, is the rise that the dopant gives to the bands of SiO₂ against those of 4H-SiC, from the electrostatic potential at each side's deep atoms. It wasn't tried in place of Si, C or O, where it may lie lower.", "warnings": ["There is no value at a lower density, so how far the results are from a lone dopant's is untested.", "Some of these results are doubtful; see the notes after them."], "dopant_density_in_1e14_per_cm2": 1.74, "segregation_energy_eV": {"from the interior of 4H-SiC": {"r2SCAN": -0.97, "HSE06": -1.0}, "from the interior of SiO₂": {"r2SCAN": null, "HSE06": null}}, "potential_step_eV": {"r2SCAN": -0.19, "HSE06": -0.18}, "lowest_site_at_the_interface": {"relaxed_in": "r2SCAN", "place": "the interface", "sort": "as an interstitial", "height_over_the_boundary_A": 1.5, "neighbours": "1 O at 0.97 Å", "largest_move_of_another_atom_A": 0.8, "moment_muB": {"r2SCAN": 1.0}}, "partition_energy_eV": {"inside SiO₂ less inside 4H-SiC": {"r2SCAN": null, "HSE06": null}}, "sites": [{"relaxed_in": "r2SCAN", "place": "the interior of 4H-SiC", "sort": "as an interstitial", "height_over_the_boundary_A": -12.7, "neighbours": "3 Si at 1.90 Å", "moment_muB": {"r2SCAN": 1.0}, "counts_as_the_interface": false, "energy_eV": {"r2SCAN": 0.97, "HSE06": 1.0}}, {"relaxed_in": "r2SCAN", "place": "the interface", "sort": "as an interstitial", "height_over_the_boundary_A": 0.6, "neighbours": "1 Si at 1.98 Å", "moment_muB": {"r2SCAN": 1.0}, "counts_as_the_interface": true, "energy_eV": {"r2SCAN": 0.53}, "potential_step_eV": {"r2SCAN": -0.14}}, {"relaxed_in": "r2SCAN", "place": "the interface", "sort": "as an interstitial", "height_over_the_boundary_A": 1.5, "neighbours": "1 O at 1.07 Å", "counts_as_the_interface": true, "energy_eV": {"r2SCAN": 0.39}, "potential_step_eV": {"r2SCAN": -2.38}}, {"relaxed_in": "r2SCAN", "place": "the interface", "sort": "as an interstitial", "height_over_the_boundary_A": 1.5, "neighbours": "1 O at 0.97 Å", "largest_move_of_another_atom_A": 0.8, "moment_muB": {"r2SCAN": 1.0}, "counts_as_the_interface": true, "energy_eV": {"r2SCAN": 0.0, "HSE06": 0.0}, "potential_step_eV": {"r2SCAN": -0.19, "HSE06": -0.18}}, {"relaxed_in": "r2SCAN", "place": "the interface", "sort": "as an interstitial", "height_over_the_boundary_A": 1.6, "neighbours": "1 O at 1.01 Å", "counts_as_the_interface": true, "energy_eV": {"r2SCAN": 0.47}, "potential_step_eV": {"r2SCAN": -2.44}}, {"relaxed_in": "r2SCAN", "place": "the interior of SiO₂", "sort": "as an interstitial", "height_over_the_boundary_A": 9.8, "neighbours": "none within bonding distance", "moment_muB": {"r2SCAN": 1.0}, "counts_as_the_interface": false, "energy_eV": {"r2SCAN": 0.25, "HSE06": 0.28}}], "change_in_an_electrons_potential_energy": {"about": "In r²SCAN, with the dopant on that lowest site: the median over the other atoms in slices of 4 Å, against the deep atoms of 4H-SiC.", "height_over_the_boundary_A": [-24, -22, -18, -14, -10, -6, -2, 2, 6, 10, 13], "eV": [0.0, 0.0, 0.0, 0.0, 0.0, 0.0, -0.05, -0.21, -0.23, -0.19, -0.17]}, "why_null": ["For r²SCAN's segregation energy from SiO₂, HSE06's segregation energy from SiO₂, r²SCAN's partition energy and HSE06's partition energy: such values for the interior of SiO₂ missed measurements by 2.5 eV or more, so the calculated energies in the oxide are given only in sites."], "structures": {"about": "Cartesian positions in Å, both relaxed in r²SCAN. The doped one has the lowest site at the interface, and began from PET-MAD's relaxed structure. Atoms count from 1.", "cell": [[8.1421, 0.0, 0.0], [-4.0711, 7.0513, 0.0], [0.0, 0.0, 53.0045]], "boundary_z": 31.71, "held_atoms": [127, 128, 129, 130, 131, 132, 133, 134, 135, 136, 137, 138, 139, 140, 141, 142, 143, 144, 145, 146, 147, 152, 155, 157, 167, 168, 169, 184, 185, 192, 200, 204, 209], "clean": ["Si 6.969 1.342 30.853", "Si 3.491 5.376 30.814", "Si 4.032 2.375 30.948", "Si 0.632 6.305 31.010", "Si 1.122 3.301 30.806", "Si 1.724 0.345 30.861", "Si -1.759 4.384 30.957", "C 4.659 4.025 30.287", "C 5.204 0.984 30.384", "C 1.739 4.991 30.256", "C -1.143 6.050 30.363", "C 2.331 2.001 30.229", "C -0.636 3.034 30.238", "C 4.061 7.049 30.206", "Si 4.655 4.021 28.390", "Si 5.217 0.991 28.431", "Si 1.734 5.017 28.373", "Si -1.158 6.041 28.423", "Si 2.328 2.005 28.363", "Si -0.610 3.023 28.366", "Si 4.065 7.046 28.348", "C 6.955 1.336 27.750", "C 3.482 5.356 27.740", "C 4.077 2.340 27.756", "C 0.575 6.373 27.769", "C 1.148 3.343 27.737", "C 1.749 0.322 27.743", "C -1.753 4.376 27.749", "Si 6.964 1.335 25.865", "Si 3.483 5.359 25.859", "Si 4.073 2.342 25.868", "Si 0.574 6.375 25.874", "Si 1.154 3.347 25.859", "Si 1.744 0.324 25.861", "Si -1.752 4.368 25.864", "C 2.317 6.706 25.239", "C 5.812 2.685 25.236", "C 2.902 3.680 25.236", "C 3.487 0.665 25.237", "C -0.006 4.697 25.238", "C 0.572 1.667 25.240", "C -2.916 5.702 25.230", "Si 2.319 6.708 23.346", "Si 5.811 2.682 23.345", "Si 2.903 3.685 23.345", "Si 3.486 0.665 23.345", "Si -0.005 4.697 23.346", "Si 0.575 1.671 23.347", "Si -2.914 5.702 23.342", "C 6.973 1.336 22.711", "C 3.483 5.365 22.710", "C 4.067 2.344 22.709", "C 0.576 6.373 22.709", "C 1.157 3.351 22.713", "C 1.740 0.330 22.710", "C -1.749 4.360 22.709", "Si 6.974 1.337 20.826", "Si 3.484 5.367 20.825", "Si 4.067 2.345 20.825", "Si 0.577 6.374 20.825", "Si 1.158 3.352 20.826", "Si 1.740 0.331 20.825", "Si -1.749 4.360 20.825", "C 4.648 4.024 20.198", "C 5.230 1.002 20.197", "C 1.740 5.031 20.198", "C -1.168 6.039 20.197", "C 2.322 2.009 20.198", "C -0.586 3.016 20.198", "C 4.066 7.046 20.198", "Si 4.649 4.025 18.306", "Si 5.230 1.003 18.306", "Si 1.741 5.032 18.306", "Si -1.167 6.039 18.306", "Si 2.322 2.010 18.306", "Si -0.585 3.017 18.306", "Si 4.067 7.047 18.306", "C 6.975 1.339 17.671", "C 3.486 5.368 17.671", "C 4.067 2.346 17.671", "C 0.578 6.375 17.671", "C 1.159 3.353 17.671", "C 1.741 0.331 17.671", "C -1.748 4.361 17.671", "Si 6.976 1.340 15.786", "Si 3.487 5.369 15.786", "Si 4.068 2.347 15.786", "Si 0.579 6.376 15.786", "Si 1.160 3.354 15.786", "Si 1.742 0.332 15.786", "Si -1.748 4.362 15.786", "C 2.324 6.712 15.158", "C 5.813 2.683 15.159", "C 2.905 3.690 15.159", "C 3.487 0.668 15.159", "C -0.003 4.698 15.158", "C 0.579 1.676 15.158", "C -2.911 5.705 15.159", "Si 2.325 6.714 13.267", "Si 5.814 2.684 13.267", "Si 2.906 3.692 13.267", "Si 3.488 0.670 13.267", "Si -0.002 4.699 13.267", "Si 0.580 1.677 13.267", "Si -2.910 5.706 13.267", "C 6.977 1.341 12.632", "C 3.488 5.370 12.632", "C 4.069 2.348 12.632", "C 0.580 6.378 12.632", "C 1.162 3.356 12.632", "C 1.743 0.334 12.632", "C -1.746 4.363 12.632", "Si 6.978 1.342 10.748", "Si 3.489 5.371 10.748", "Si 4.070 2.349 10.748", "Si 0.581 6.379 10.748", "Si 1.162 3.357 10.748", "Si 1.744 0.335 10.748", "Si -1.746 4.364 10.748", "C 4.652 4.028 10.119", "C 5.233 1.006 10.119", "C 1.744 5.036 10.119", "C -1.164 6.043 10.119", "C 2.326 2.014 10.119", "C -0.582 3.021 10.119", "C 4.070 7.050 10.119", "Si 4.653 4.029 8.230", "Si 5.234 1.007 8.230", "Si 1.745 5.037 8.230", "Si -1.163 6.044 8.230", "Si 2.326 2.015 8.230", "Si -0.582 3.022 8.230", "Si 0.000 0.000 8.230", "C 6.979 1.343 7.600", "C 3.489 5.372 7.600", "C 4.071 2.350 7.600", "C 0.582 6.380 7.600", "C 1.163 3.358 7.600", "C 1.745 0.336 7.600", "C -1.745 4.365 7.600", "H 6.979 1.343 6.500", "H 3.489 5.372 6.500", "H 4.071 2.350 6.500", "H 0.582 6.380 6.500", "H 1.163 3.358 6.500", "H 1.745 0.336 6.500", "H -1.745 4.365 6.500", "Si 2.563 0.728 38.638", "Si -1.927 4.699 34.192", "Si -1.188 3.222 40.634", "Si 5.130 0.750 40.092", "Si 1.075 5.121 44.798", "Si -3.069 6.797 43.094", "Si 3.057 0.269 35.656", "Si 4.075 5.127 45.480", "Si 0.881 3.168 38.466", "Si 5.266 2.321 45.052", "Si 4.109 0.319 43.062", "Si -0.133 2.640 43.527", "Si 6.067 0.109 36.012", "Si -0.469 2.518 35.672", "Si 2.620 5.672 38.613", "Si 2.238 5.508 33.497", "Si -2.927 5.690 40.315", "Si 0.506 1.630 33.084", "Si 3.608 3.040 34.085", "H 4.682 5.982 46.504", "H -0.033 5.369 45.731", "H 5.570 1.345 46.106", "O -1.750 6.455 39.523", "O 4.087 1.193 38.930", "O -1.762 4.517 32.585", "O 0.964 3.048 32.415", "O -1.464 6.823 43.211", "O 4.400 0.659 41.521", "O -0.224 3.769 39.466", "O 3.928 2.509 32.571", "O 2.598 6.550 34.653", "O 0.910 6.026 32.643", "O -2.345 4.309 40.908", "O 1.534 0.516 32.488", "O 0.241 2.743 37.068", "O 2.285 0.479 37.065", "O -1.512 2.813 44.337", "O 4.529 5.576 43.989", "O 0.378 1.120 43.651", "O 2.001 4.269 38.153", "O 3.469 5.469 32.439", "O -3.492 6.573 41.548", "O -0.336 3.011 41.977", "O 0.444 6.744 36.070", "O 4.530 3.593 45.716", "O -1.804 6.224 34.747", "O 2.324 4.043 34.214", "O -0.728 3.915 34.934", "O 4.848 3.941 34.616", "O 3.303 1.703 34.938", "O 1.051 6.228 43.601", "O 7.148 1.357 32.490", "O 2.467 5.239 45.605", "O 0.491 1.647 34.682", "O 6.319 1.827 40.148", "O 2.778 6.615 37.312", "O 4.284 1.660 43.942", "O 1.674 6.361 39.721", "O 1.541 1.866 39.154", "O 4.055 5.384 39.257", "O 6.295 1.707 35.925", "O 0.965 3.634 44.163"], "doped": ["Si 6.921 1.384 30.743", "Si 3.417 5.418 30.787", "Si 4.001 2.402 30.795", "Si 0.499 6.438 30.767", "Si 1.077 3.350 30.703", "Si 1.668 0.379 30.705", "Si -1.800 4.430 30.818", "C 4.595 4.081 30.197", "C 5.176 1.072 30.174", "C 1.671 5.055 30.187", "C -1.248 6.087 30.146", "C 2.280 2.049 30.106", "C -0.676 3.075 30.125", "C 3.990 7.081 30.112", "Si 4.596 4.071 28.278", "Si 5.176 1.052 28.264", "Si 1.680 5.068 28.269", "Si -1.230 6.081 28.251", "Si 2.274 2.053 28.231", "Si -0.659 3.064 28.241", "Si 4.004 7.083 28.236", "C 6.916 1.379 27.611", "C 3.426 5.401 27.624", "C 4.019 2.394 27.620", "C 0.523 6.418 27.635", "C 1.096 3.395 27.618", "C 1.684 0.374 27.607", "C -1.811 4.406 27.613", "Si 6.923 1.376 25.729", "Si 3.433 5.401 25.736", "Si 4.021 2.386 25.733", "Si 0.528 6.413 25.740", "Si 1.105 3.392 25.732", "Si 1.690 0.369 25.727", "Si -1.803 4.400 25.730", "C 2.272 6.745 25.108", "C 5.763 2.720 25.101", "C 2.853 3.724 25.105", "C 3.439 0.705 25.108", "C -0.055 4.736 25.108", "C 0.527 1.712 25.102", "C -2.965 5.741 25.103", "Si 2.279 6.743 23.215", "Si 5.769 2.715 23.212", "Si 2.860 3.722 23.214", "Si 3.444 0.700 23.215", "Si -0.048 4.731 23.215", "Si 0.534 1.708 23.213", "Si -2.957 5.737 23.213", "C 6.933 1.370 22.579", "C 3.443 5.400 22.579", "C 4.025 2.378 22.579", "C 0.536 6.408 22.579", "C 1.116 3.387 22.579", "C 1.699 0.364 22.580", "C -1.791 4.394 22.578", "Si 6.939 1.367 20.694", "Si 3.449 5.396 20.694", "Si 4.031 2.374 20.694", "Si 0.542 6.404 20.694", "Si 1.123 3.382 20.694", "Si 1.705 0.360 20.694", "Si -1.784 4.389 20.694", "C 4.614 4.053 20.066", "C 5.195 1.031 20.066", "C 1.706 5.060 20.066", "C -1.202 6.067 20.066", "C 2.287 2.038 20.066", "C -0.620 3.045 20.066", "C 4.033 7.074 20.066", "Si 4.621 4.049 18.175", "Si 5.202 1.027 18.175", "Si 1.713 5.056 18.175", "Si -1.195 6.063 18.175", "Si 2.294 2.034 18.175", "Si -0.614 3.041 18.175", "Si 4.039 7.071 18.175", "C 6.948 1.362 17.540", "C 3.459 5.391 17.540", "C 4.040 2.369 17.540", "C 0.551 6.398 17.540", "C 1.132 3.376 17.540", "C 1.714 0.354 17.540", "C -1.776 4.384 17.540", "Si 6.955 1.358 15.655", "Si 3.465 5.387 15.655", "Si 4.047 2.365 15.655", "Si 0.557 6.394 15.655", "Si 1.139 3.372 15.655", "Si 1.720 0.350 15.655", "Si -1.769 4.380 15.655", "C 2.303 6.730 15.028", "C 5.793 2.700 15.028", "C 2.885 3.708 15.028", "C 3.466 0.686 15.028", "C -0.023 4.715 15.028", "C 0.558 1.693 15.028", "C -2.931 5.722 15.028", "Si 2.310 6.726 13.136", "Si 5.799 2.696 13.136", "Si 2.891 3.704 13.136", "Si 3.473 0.682 13.136", "Si -0.017 4.711 13.136", "Si 0.565 1.689 13.136", "Si -2.924 5.718 13.136", "C 6.964 1.352 12.502", "C 3.474 5.382 12.502", "C 4.056 2.360 12.502", "C 0.566 6.389 12.502", "C 1.148 3.367 12.502", "C 1.729 0.345 12.502", "C -1.760 4.374 12.502", "Si 6.970 1.348 10.617", "Si 3.481 5.378 10.617", "Si 4.062 2.356 10.617", "Si 0.573 6.385 10.617", "Si 1.154 3.363 10.617", "Si 1.736 0.341 10.617", "Si -1.754 4.370 10.617", "C 4.645 4.034 9.988", "C 5.226 1.012 9.988", "C 1.737 5.041 9.988", "C -1.171 6.049 9.988", "C 2.318 2.019 9.988", "C -0.590 3.027 9.988", "C 4.063 7.056 9.988", "Si 4.653 4.029 8.100", "Si 5.234 1.007 8.100", "Si 1.745 5.037 8.100", "Si -1.163 6.044 8.100", "Si 2.326 2.015 8.100", "Si -0.582 3.022 8.100", "Si 0.000 0.000 8.100", "C 6.979 1.343 7.470", "C 3.489 5.372 7.470", "C 4.071 2.350 7.470", "C 0.582 6.380 7.470", "C 1.163 3.358 7.470", "C 1.745 0.336 7.470", "C -1.745 4.365 7.470", "H 6.979 1.343 6.370", "H 3.489 5.372 6.370", "H 4.071 2.350 6.370", "H 0.582 6.380 6.370", "H 1.163 3.358 6.370", "H 1.745 0.336 6.370", "H -1.745 4.365 6.370", "Si 2.619 0.636 38.556", "Si -1.822 4.583 34.084", "Si -1.152 3.153 40.643", "Si 5.114 0.677 40.147", "Si 1.075 5.121 44.798", "Si -3.043 6.797 43.120", "Si 3.259 0.061 35.607", "Si 4.075 5.127 45.480", "Si 0.908 3.097 38.397", "Si 5.266 2.321 45.052", "Si 4.100 0.305 43.092", "Si -0.124 2.628 43.534", "Si 6.250 -0.049 36.105", "Si -0.358 2.389 35.570", "Si 2.627 5.609 38.747", "Si 2.478 5.266 33.748", "Si -2.879 5.639 40.340", "Si 0.519 1.614 32.967", "Si 3.807 2.778 33.991", "H 4.682 5.982 46.504", "H -0.033 5.369 45.731", "H 5.570 1.345 46.106", "O -1.778 6.364 39.413", "O 4.136 1.076 38.918", "O -1.682 4.555 32.459", "O 0.959 3.071 32.329", "O -1.452 6.797 43.328", "O 4.296 0.621 41.529", "O -0.236 3.613 39.400", "O 3.996 2.406 32.425", "O 2.974 6.252 34.911", "O 0.942 5.636 33.377", "O -2.237 4.299 40.956", "O 1.535 0.511 32.342", "O 0.338 2.709 36.957", "O 2.442 0.394 36.969", "O -1.512 2.813 44.337", "O 4.529 5.576 43.989", "O 0.383 1.108 43.679", "O 1.979 4.266 38.164", "O 3.423 5.431 32.430", "O -3.380 6.591 41.551", "O -0.267 2.958 41.966", "O 0.630 6.544 36.102", "O 4.531 3.593 45.716", "O -1.692 6.060 34.734", "O 2.534 3.735 34.270", "O -0.619 3.748 34.759", "O 5.012 3.740 34.484", "O 3.589 1.413 34.793", "O 1.073 6.230 43.602", "O 7.140 1.375 32.391", "O 2.467 5.239 45.605", "O 0.596 1.537 34.563", "O 6.286 1.766 40.242", "O 2.857 6.643 37.525", "O 4.284 1.660 43.942", "O 1.678 6.274 39.869", "O 1.602 1.792 39.037", "O 4.028 5.222 39.411", "O 6.434 1.541 35.855", "O 0.965 3.634 44.163", "H 0.496 4.814 33.124"]}, "notes_on_the_results": {"warnings": ["The bands still bend where they're read, so that r²SCAN's shift changes by 0.06 eV across those layers."]}, "run_times": ["r²SCAN relaxation in our DFT code, 42 runs (209 to 210 atoms): 86 to 1,194 s each on 16 vCPUs (AMD EPYC, Intel Xeon).", "search of the dopant's sites with the learned potential PET-MAD (209 atoms): 1,102 s on 16 vCPUs (AMD EPYC).", "r²SCAN single point in our DFT code, 4 runs (210 atoms): 304 to 396 s each on 32 vCPUs (AMD EPYC).", "r²SCAN single point in our DFT code, 11 runs (209 to 210 atoms): 41 to 373 s each on 16 vCPUs (AMD EPYC).", "HSE06 single point in our DFT code, 4 runs (209 to 210 atoms): 141 to 278 s each on 32 vCPUs (AMD EPYC).", "HSE06 single point in our DFT code, 3 runs (210 atoms): 241 to 685 s each on 60 vCPUs (AMD EPYC, Intel Xeon).", "HSE06 single point in our DFT code (209 atoms): 134 s on 16 vCPUs (AMD EPYC).", "HSE06 single point in our DFT code, 3 runs (209 to 210 atoms): 1,287 to 5,928 s each on 60 vCPUs (AMD EPYC, Intel Xeon).", "r²SCAN band edges of a bulk crystal in our DFT code, 2 runs (8 atoms): 5 to 8 s each on 16 vCPUs (AMD EPYC).", "HSE06 band edges of a bulk crystal in our DFT code (8 atoms): 15 s on 16 vCPUs (AMD EPYC)."]}